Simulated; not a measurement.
{"material": "amorphous Hf₅₃Zr₂₆Al₁₃Ba₈ oxynitride with 28% N", "family": "amorphous high-κ oxides", "design": {"base": "Hf", "second": "Al", "second_percent": 13, "third": "Ba", "third_percent": 8, "fourth": "Zr", "fourth_percent": 26, "nitrogen": 28}, "nominal_atomic_percent": {"Al": 4.95, "Ba": 3.05, "Hf": 20.17, "N": 17.34, "O": 44.59, "Zr": 9.9}, "method": "The learned potential PET-MAD-S 1.6 cooled 6 melts of about 99 atoms (starting temperature 4400 to 4500 K) at 97 to 99 K/ps, with its pressure corrected to DFT's, to 45% of their starting temperature, and then to 300 K in a few ps. r²SCAN+rVV10 then relaxed each glass's atoms and volume at 0 K. Springs kept the hot anions from pairing. So fast a quench leaves more disorder than a real glass has, and the composition may really crystallise or unmix. VASP then calculated the cells in r²SCAN+rVV10 at one k-point, without spin. A cell counts as relaxed if no force is over 0.15 eV/Å. A learned potential proposes how the ions follow a strain or a field, and directions in which it slides are pinned. That can leave one cell's modulus a fifth too high. The moduli are Voigt's averages, an upper bound. Neighbours are counted within 1.32 times the cation's usual distance to its three nearest anions, and their means are over the cations. The mean bond length averages each kind of bond's median. The formation energy is from the elements' crystals and molecules, whose runs had their own cutoff and k-meshes, with no correction. The electrons' responses are plain r²SCAN's. The spectrum is of independent electrons on a finer mesh, with the empty bands raised by HSE06's shift. Tauc's line is fitted where α is 30,000 to 200,000 per cm, and no gap is given where it ends well below the cells' lowest transitions. The index is at 633 nm, from ε∞ in a finite field, with that spectrum's dispersion.", "check_against_measurements": {"summary": "Against measurements on dense films and bulk glasses of oxides and oxynitrides, this method's mean error, and its root-mean-square error in a change, were: density 1% low and 5% (45 cases); Young's modulus 18% low and 21% (29 cases); index 1% high and 3% (34 cases); dielectric constant κ 3% low and 37% (76 cases); Tauc gap 13% low and 23% (31 cases, and 1 with no value). Over amorphous materials of all sorts, they were 1% high and 2% for 50 bond lengths, and 1% high and 13% for 53 coordination numbers. No formation energy or thermal conductivity was compared.", "properties": {"density": {"bar": "met", "least_change_taken_as_resolved": "12%"}, "Young's modulus": {"bar": "missed, with an error in a change of 21% (23% among films), against a bar of 11% and 64% for predicting no change", "least_change_taken_as_resolved": "26%"}, "refractive index": {"bar": "missed, with an error in a change of 4.1% among films, against a bar of 3.5% and 19% for predicting no change", "least_change_taken_as_resolved": "7%"}, "dielectric constant κ": {"bar": "missed, with an error in a change of 37% (45% among films), against a bar of 15% and 90% for predicting no change", "least_change_taken_as_resolved": "57%"}, "Tauc gap": {"bar": "missed, with an error in a change of 23%, against a bar of 9% and 39% for predicting no change", "least_change_taken_as_resolved": "26%"}, "mean bond length": {"bar": "missed, with an error in a change of 2.7% among films, against a bar of 2% and 22% for predicting no change", "least_change_taken_as_resolved": "4%"}, "mean coordination number": {"bar": "missed, with an error in a change of 13% (15% among films), against a bar of 10% and 69% for predicting no change", "least_change_taken_as_resolved": "17%"}}}, "density_g_per_cm3": {"mean": 7.474, "standard_error": 0.077, "cells": 6}, "youngs_modulus_gpa": {"mean": 141.612, "standard_error": 6.374, "cells": 6}, "refractive_index": {"mean": 2.234, "standard_error": 0.015, "cells": 4}, "static_dielectric_constant": {"mean": 19.949, "standard_error": 1.593, "cells": 4}, "tauc_gap_ev": {"mean": 3.729, "standard_error": 0.123, "cells": 4}, "mean_coordination": {"mean": 5.96, "standard_error": 0.054, "cells": 6}, "mean_bond_length_angstrom": {"mean": 2.176, "standard_error": 0.008, "cells": 6}, "formation_energy_ev_per_atom": {"mean": -3.023, "standard_error": 0.005, "cells": 6}, "reuss_lower_bound_on_youngs_modulus_gpa": 130.072, "neighbours": {"Al": {"N": {"number": 1.483, "median_distance_angstrom": 1.87}, "O": {"number": 2.828, "median_distance_angstrom": 1.797}}, "Ba": {"N": {"number": 1.778, "median_distance_angstrom": 2.897}, "O": {"number": 6.111, "median_distance_angstrom": 2.84}}, "Hf": {"N": {"number": 1.9, "median_distance_angstrom": 2.12}, "O": {"number": 4.133, "median_distance_angstrom": 2.122}}, "N": {"Al": {"number": 0.417, "median_distance_angstrom": 1.87}, "Ba": {"number": 0.311, "median_distance_angstrom": 2.897}, "Hf": {"number": 2.214, "median_distance_angstrom": 2.12}, "Zr": {"number": 1.019, "median_distance_angstrom": 2.137}}, "O": {"Al": {"number": 0.309, "median_distance_angstrom": 1.797}, "Ba": {"number": 0.415, "median_distance_angstrom": 2.84}, "Hf": {"number": 1.872, "median_distance_angstrom": 2.122}, "Zr": {"number": 0.947, "median_distance_angstrom": 2.14}}, "Zr": {"N": {"number": 1.78, "median_distance_angstrom": 2.137}, "O": {"number": 4.254, "median_distance_angstrom": 2.14}}}, "spectrum": {"note": "Near and below the gap it includes the defect states that so fast a quench leaves.", "photon_energy_ev": [2.7, 3.2, 3.7, 4.2, 4.7, 5.2, 5.7, 6.2, 6.7], "epsilon_2": [0.0, 0.0, 0.032, 0.379, 1.287, 2.402, 3.425, 4.226, 4.836]}, "notes_on_the_results": {"remarks": ["HSE06's highest filled and lowest empty levels at Γ, which may be a defect's, lie 3.74, 3.99, 3.96, 3.44 eV apart in the cells. It puts the six levels on each side of the gap 0.87 eV further apart, on average, than r²SCAN does.", "Tauc's line is fitted to the cells' mean r²SCAN spectrum of independent electrons, raised by that much, where α is 30,000 to 200,000 cm⁻¹. α first reaches 10,000 cm⁻¹ at 3.95 eV and 100,000 cm⁻¹ at 4.65 eV.", "The cells' own indices are 2.262, 2.191, 2.233, 2.248, and those cells' mean density is 7.484 g/cm³."]}, "run_times": ["melt and quench on the learned potential PET-MAD-S 1.6 (with VASP's single points, to correct its pressure), 6 runs (97 to 100 atoms): 5,288 to 6,688 s each on 4 vCPUs (AMD EPYC).", "r²SCAN+rVV10 relaxation in VASP, 6 runs (97 to 100 atoms): 408 to 1,506 s each on 16 vCPUs (AMD EPYC, Intel Xeon).", "r²SCAN response to a field in VASP, 4 runs (97 to 100 atoms): 1,083 to 2,421 s each on 16 vCPUs (AMD EPYC, Intel Xeon).", "r²SCAN+rVV10 force constants in VASP, 4 runs (97 to 100 atoms): 822 to 1,070 s each on 16 vCPUs (AMD EPYC).", "r²SCAN+rVV10 elastic constants in VASP, 6 runs (97 to 100 atoms): 726 to 1,523 s each on 16 vCPUs (AMD EPYC, Intel Xeon).", "HSE06 levels in VASP, 4 runs (97 to 100 atoms): 175 to 337 s each on 16 vCPUs (AMD EPYC, Intel Xeon).", "r²SCAN optical spectrum in VASP, 4 runs (97 to 100 atoms): 605 to 1,191 s each on 16 vCPUs (AMD EPYC, Intel Xeon)."]}